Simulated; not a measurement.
{"formula": "UNpO5", "space_group": "C2/c", "property": "relaxed structure and formation energy", "method": {"name": "r²SCAN", "program": "dft", "known_error": "On compounds of Pa to Cm in our tests, with or without rVV10, it missed over 50 measured formation enthalpies by 0.07 to 0.08 eV per atom and 147 volumes by 2.2% on average."}, "notes": ["A learned potential took the relaxation's first steps, and DFT finished it. No distortion of lower symmetry was looked for, except any that an order of spins or orbitals brings, so the crystal may be unstable against one.", "The values with spin–orbit coupling rest on a further run, with no atom moved and the spins started along c. All the others leave it out. With Pa to Cm we haven't tested the coupling's effect on the formation energy against measurement, and it can differ much between functionals and between programs.", "The hull is built from a list of measured and predicted phases of these elements, in the same method. Most of those were relaxed by a learned potential and then loosely by DFT, which in a few left the potential's cell as it was.", "In our tests the cohesive energies of Th to Cm missed by up to 1 eV per atom.", "A label such as O1 counts that element's sites, in the structure's order.", "Our list of phases has no other structure of this formula, so none was compared.", "A partly filled 5f shell has several states in r²SCAN, and a calculation can end in one that is up to 0.1 eV per atom above the lowest, with another gap and another ranking of the magnetic orders.", "The moments on uranium and neptunium are the spins alone, without the orbital moment, which opposes the spin and is usually as large or larger. The real moments on uranium and neptunium, and their order, may be quite different, or they may vanish.", "Uranium and neptunium have no stable isotopes, so this crystal is radioactive.", "Its two gaps alone don't show whether spin–orbit coupling has inverted the bands.", "With spin–orbit coupling a gap in r²SCAN is usually too narrow, unless the bands are inverted, so it needn't be nearer the real one than the gap without.", "r²SCAN can choose the wrong magnetic order, or give one to a crystal that really has none."], "values": {"formation_energy_eV_per_atom": -3.395, "energy_above_hull_meV_per_atom": 38, "cohesive_energy_eV_per_atom": 6.83, "band_gap_eV": 0.62, "gap_is_direct": true, "least_direct_gap_eV": 0.62, "density_g_per_cm3": 8.2, "volume_Å3_per_atom": 16.05, "magnetic_order": "antiferromagnetic", "kind_of_order_is_decided_in_this_method": true, "net_moment_μB_per_formula_unit": 0.0, "formation_energy_with_spin_orbit_eV_per_atom": -3.429, "band_gap_with_spin_orbit_eV": 0.37, "dimensions_of_bonding": 3, "is_polar": false, "nearest_neighbours_Å": {"U–O": 1.91, "Np–O": 2.01}, "neighbours": {"U": "7 O (2 at 1.91 and 5 at 2.33 to 2.58 Å, the nearest two 178° apart) [distorted UO₇ pentagonal bipyramid]", "Np": "6 O (2 at 2.01, 2 at 2.13 and 2 at 2.28 Å) [NpO₆ octahedron, uneven bonds, angles 80 to 100°]", "O1": "2 Np at 2.13 Å (142° apart) and 1 U at 2.39 Å", "O2": "1 Np at 2.01 Å and 2 U at 2.33 and 2.58 Å", "O3": "1 U at 1.91 Å and 1 Np at 2.28 Å"}, "shortest_distances_of_other_pairs_Å": {"U–Np": 3.69}, "lowest_mixture_of_other_formulas": [{"formula": "U3O8", "space_group": "Cmcm", "share_of_atoms": 0.524, "formation_energy_eV_per_atom": -3.439}, {"formula": "Np2O5", "space_group": "C2/c", "share_of_atoms": 0.333, "formation_energy_eV_per_atom": -3.315, "structure_is_from": "the Materials Project"}, {"formula": "NpO2", "space_group": "Fm-3m", "share_of_atoms": 0.143, "formation_energy_eV_per_atom": -3.689, "structure_is_from": "the Materials Project"}], "energy_above_that_mixture_meV_per_atom": 38}, "structure": {"cell": {"a": 9.272, "b": 6.674, "c": 8.052, "beta": 115.58}, "sites": [["U", "4e", 0, 0.463, 0.25], ["Np", "4a", 0, 0, 0], ["O", "4e", 0, 0.1045, 0.25], ["O", "8f", 0.0081, 0.2978, 0.9651], ["O", "8f", 0.2286, 0.4685, 0.3613]], "relaxed_in": "r²SCAN", "before_relaxation": {"source": "a calculated one from the Alexandria database", "space_group": "C2/c", "cell": {"a": 9.285, "b": 6.736, "c": 7.972, "beta": 115.18}, "sites": [["U", "4e", 0, 0.4644, 0.25], ["Np", "4a", 0, 0, 0], ["O", "4e", 0, 0.1126, 0.25], ["O", "8f", 0.0079, 0.3041, 0.9596], ["O", "8f", 0.2294, 0.4701, 0.3607]]}}, "notes_on_the_results": {"notes": ["Through its 7 O, U shares edges with 2 U and 2 Np, and corners with 4 Np. Through its 6 O, Np shares edges with 2 U, and corners with 4 U and 2 Np (Np–O–Np 142°).", "The formation energy is relative to α-U, α-Np and O₂ molecules.", "Its gap is called direct or indirect in the zone of the magnetic cell, which is twice as large as the crystal's primitive cell and folds its bands. r²SCAN puts the filled 5f levels of uranium and neptunium too high and the empty ones too low, so the real gap may be much wider than r²SCAN's, as it was by 1.5 to 2 eV in our tests of three dioxides."]}, "run_times": {"relaxation_and_ground_state": ["The learned potential PET-OMat, first guess at the structure, which DFT may not use (14 atoms): 13 s on 4 vCPUs (AMD EPYC).", "r²SCAN single point, 7 runs (14 atoms): from 15 s (63 k-points, light settings) to 90 s (63 k-points, spin-polarised, light settings) on 4 vCPUs (AMD EPYC), summing to 4.2 min.", "r²SCAN single point, 25 runs (spin-polarised): from 26 s (14 atoms, 63 k-points, light settings) to 7.6 min (28 atoms, 36 k-points, light settings) on 16 vCPUs, summing to 56 min.", "r²SCAN relaxation (14 atoms, 192 k-points, spin-polarised, 11 steps): 5.8 min on 16 vCPUs (Intel Xeon).", "r²SCAN single point with band energies, 3 runs (28 atoms, spin-polarised): from 84 s (30 k-points, bands at 14 k-points) to 7.1 min (96 k-points, bands at 187 k-points) on 16 vCPUs (Intel Xeon), summing to 14 min.", "r²SCAN+SOC single point with band energies, 2 runs (28 atoms, 30 k-points): 13 min (bands at 14 k-points) and 1.8 h (with a search for the band edges over many further k-points) on 16 vCPUs (Intel Xeon).", "Together these used 52 vCPU-hours."]}}